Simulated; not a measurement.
{"formula": "ZrCo2Ga3", "space_group": "P6/mmm", "property": "magnetic ground state among collinear orders", "method": {"name": "r²SCAN", "program": "dft", "known_error": "On metals of V to Ni other than oxides and halides in our tests, it told rightly whether a magnet has a net moment or is an antiferromagnet in 82 of 96, made strong magnets' net moments 14% too large on average, and gave moments to 13 of 22 that have no magnetic order. Its competing phases and elements may have used any of our builds. Put on one zero, their energies agreed within 0.13 meV per atom in nine of ten, but about one magnetic run in fifty ended in another state."}, "notes": ["The moments are spins alone, and a site's is that within a sphere whose radius is about 0.4 of its atom's shortest bond.", "r²SCAN puts the magnetic metals Cr, Fe and Co too low in energy beside many of their compounds, so one that has been made can seem unstable, most of all where that element is among its competing phases.", "Plain r²SCAN's moments in the antiferromagnetic metals that we tested were about right where the measured ones are large, but 1 to 2 μB too high where those are about 2 μB or less. Plain r²SCAN also gives moments, small or large, to many metals that have no magnetic order."], "caution": "Some of these results are doubtful; see the notes after them.", "structure": {"cell": {"a": 5.027, "c": 3.918}, "sites": [["Zr", "1a", 0, 0, 0], ["Co", "2c", "1/3", "2/3", 0], ["Ga", "3g", 0.5, 0, 0.5]], "relaxed_in": "r²SCAN", "starting_structure": "a calculated one from the Alexandria database"}, "values": {"magnetic_order": "antiferromagnetic", "kind_of_order_is_decided_in_this_method": true, "net_moment_μB_per_formula_unit": 0.0, "site_moments_μB": {"Co": [0.71, -0.71]}, "list_of_orders": [{"order": "the ground state's order (spins opposed in 2/3 of the Co–Co pairs at 2.90 Å and all at 3.91 Å)", "energy_meV_per_magnetic_atom": -9.0}, {"order": "spins opposed in 1/3 of the Co–Co pairs at 2.90 Å and all at 3.91 Å (0.4 μB on Co)", "energy_meV_per_magnetic_atom": -1.8}, {"order": "spins opposed in 1/3 of the Co–Co pairs at 2.90 Å and none at 3.91 Å (0.4 μB on Co)", "energy_meV_per_magnetic_atom": -0.2}, {"order": "no moments", "energy_meV_per_magnetic_atom": 0}, {"order": "spins opposed in all of the Co–Co pairs at 2.90 Å and all at 3.91 Å (0.3 μB on Co)", "energy_meV_per_magnetic_atom": 0.0}]}, "ground_state": {"method": "r²SCAN", "program": "dft", "energy_above_hull_meV_per_atom": 76}, "notes_on_the_results": {"notes": ["By their coarse meshes of k-points, the list's energies can be several meV off.", "Spins are opposed in 2/3 of the Co–Co pairs at 2.90 Å and in all at 3.92 Å. The spins form (101) layers 1.0 to 1.9 Å apart, two up and two down. DFT often gives a metal weak moments that the real one lacks, so this one's may not be real.", "This is the lowest state found from ten collinear starts. The list's distances and energies, per Co, are from rougher runs with fewer k-points, on the structure relaxed from parallel spins. With the two compared states relaxed and with the full k-points, this state lies 9.2 meV per Co below the state without moments."]}}